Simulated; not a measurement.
{"formula": "SrCa2SnN", "space_group": "P4/mmm", "property": "plasma frequency and Fermi velocity", "method": {"name": "r²SCAN+rVV10", "program": "The DFT code and BoltzTraP2 26.3.1", "known_error": "In our tests on 28 metals, its plasma frequencies missed the measured ones by 13% in the median and were mostly too high, most of all in the magnets Fe and FeSn, at 1.7 and 2.6 times the measured."}, "notes": ["BoltzTraP2 interpolated the bands from 165 irreducible k-points. The sums over the Fermi surface are at 300 K, without spin–orbit coupling. The plasma frequency is Drude's, unscreened. All electrons are taken to have one mean free path λ, which isn't calculated. Correlations that make electrons heavier are left out.", "These are the figures of the magnetic order that is given, and can change much with that order."], "caution": "The crystal's structure or ground state is in some doubt; see the notes after the results.", "values": {"plasma_frequency_eV": 2.9, "rms_fermi_velocity_1e5_m_per_s": 3.62, "resistivity_times_mean_free_path_1e-16_ohm_m2": 23.6, "lowest_plasma_frequency_eV": 2.01, "highest_plasma_frequency_eV": 3.26, "resistivity_times_mean_free_path_along_best_axis_1e-16_ohm_m2": 18.0, "resistivity_times_mean_free_path_along_worst_axis_1e-16_ohm_m2": 62.2, "spin_polarisation_of_current_percent": -6}, "structure": {"cell": {"a": 4.879, "c": 5.219}, "sites": [["Sr", "1a", 0, 0, 0], ["Ca", "2e", 0, 0.5, 0.5], ["Sn", "1c", 0.5, 0.5, 0], ["N", "1b", 0, 0, 0.5]], "relaxed_in": "r²SCAN+rVV10", "starting_structure": "a calculated one from the Alexandria database"}, "ground_state": {"method": "r²SCAN+rVV10", "program": "dft", "energy_above_hull_meV_per_atom": 27, "magnetic_order": "ferromagnetic", "kind_of_order_is_decided_in_this_method": false}, "notes_on_the_results": {"notes": ["The plasma frequency is 3.26 eV in the ab plane and 2.01 along c, with a root mean square of 2.90.", "The resistivity times λ is 18.0 × 10⁻¹⁶ Ω m² in the ab plane and 62.2 along c, with a harmonic mean of 23.6.", "The mean plasma frequency is 1.98 eV for the majority spin and 2.11 eV for the minority spin, which add in squares. In these sums the two spins have 0.25 and 0.36 states per eV and atom, with root-mean-square velocities of 3.88 and 3.43 × 10⁵ m/s. With one relaxation time, the current's spin polarisation is 6%, in favour of the minority spin.", "The remaining notes are on the crystal's structure and ground state.", "The magnetic order is undecided, since the lowest states are too close to rank with confidence. DFT often gives a metal weak moments that the real one lacks, so this one's may not be real."]}, "run_times": {"this_property": ["r²SCAN+rVV10 single point with band energies, 3 runs (5 atoms, 686 k-points, spin-polarised): from 11 s (bands at 165 k-points) to 15 s (bands at 320 k-points) on 16 vCPUs (AMD EPYC), summing to 38 s.", "BoltzTraP2, band interpolation and Boltzmann transport, 2 runs (5 atoms, 6 bands): 6 s (70 irreducible k-points) and 7 s (165 irreducible k-points) on 4 vCPUs (Intel Xeon).", "Together these used 11 vCPU-minutes."]}}